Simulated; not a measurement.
{"formula": "In4AsP3", "space_group": "P-43m", "property": "a dopant's or impurity's charge states, levels and formation energy", "of": {"defect": "interstitial F"}, "series": ["Guests between the atoms in In4AsP3 (P-43m)", "F between the atoms in different crystals"], "results": {"r²SCAN+rVV10": {"method": {"name": "r²SCAN+rVV10 supercell at one k-point, searched from several starting structures in PBEsol, corrected for its size, and set against HSE06's band edges, with the energies of the states that are stable or nearly so from a larger supercell of 96 atoms at four k-points", "program": "VASP 6.6.1 for the supercells and the alignment of the band edges, and our DFT code for the host's permittivities, gap in HSE06 and competing phases, with our own scripts for the search, the relaxations and the size correction", "known_error": "As it's run here, against 10 measured levels of interstitials (all in Si or Ge), this method was 0.08 eV off on average, or 7% of the gap (18% at worst), where guessing mid-gap is 27% off. Any that it didn't find in the gap (2) count as at its edge. That passed our mark. The tests of the method as it's run here weren't blind: the calculation, and our rules for which values count, were refined after results on those cases had been seen, though nothing was fitted to them. Formation energies were checked only for 8 interstitial 3d metals in Si, and were 0.43 eV (16%) from measured ones on average, and mostly too low.", "formation_energies": "They are VASP's, all raised by 0.03 eV, which is our DFT code's difference from it on single points at a charge of −1, each with its own elements. That is because VASP's PAW files here are lighter."}, "values": {"host_band_gap_in_HSE06_eV": 1.15, "stable_charges": [0, -1], "transition_levels": [{"charges": "0/-1", "rests_on": "a hydrogen-like model with r²SCAN's band mass", "above_valence_band_eV": 0.04, "below_conduction_band_eV": 1.11, "kind": "shallow acceptor"}], "formation_energy_with_fermi_level_at_valence_band_top_eV": {"+1": 1.31, "0": 1.29, "-1": 1.33}, "formation_energy_with_fermi_level_in_mid_gap_eV": 0.76, "growth_for_these_energies": {"favours_the_defect": "most", "chemical_potentials_from_elements_at_0_K_eV": {"F": -3.55}, "in_equilibrium_with": ["elemental P", "solid InP from the Materials Project", "solid InF₃ from the Materials Project"]}}, "bader_charges": {"method": "Bader's partition of r²SCAN+rVV10's density in our DFT code, on VASP's structures and spins, in units of e. They are usually much smaller than formal charges.", "by_the_cell's_charge": {"−1": {"guest": -0.85, "nearest_neighbours": [{"element": "In", "count": 4, "mean_charge": 1.07, "in_the_perfect_crystal": 0.93}]}}}, "second_code": {"method": "Our DFT code repeated the stable states in r²SCAN+rVV10 as single points on VASP's structures and spins, with its own PAW files and its own energies of the elements. It then searched each for a lower electronic state, with the spin free and the atoms held. The structures, the band edges, any change in a larger supercell and any hydrogen-like estimate are taken from the first calculation, so those aren't checked.", "formation_energy_from_the_elements_in_mid_gap": {"VASP_eV": -2.82, "dft_eV": -2.79, "difference_as_percent": 0.9}, "search_by_charge": {"−1": "It found no state more than 0.05 eV lower."}}}, "HSE06": {"method": {"name": "HSE06 supercell at one k-point, with the atoms relaxed from where r²SCAN+rVV10 left them after a search in PBEsol, and corrected for its size, with r²SCAN+rVV10's changes of energy in a larger supercell of 96 atoms at four k-points", "program": "Our DFT code, after the semilocal runs in VASP 6.6.1, with our own scripts for the search, the relaxations and the size correction", "known_error": "As it's run here, against 9 measured levels of interstitials (all in Si or Ge), this method was 0.13 eV off on average, or 12% of the gap (28% at worst), where guessing mid-gap is 26% off. Any that it didn't find in the gap (2) count as at its edge. That missed our pass mark, since it lacked over a fifth of the levels. It gave no value for 1 more. The tests of the method as it's run here weren't blind: the calculation, and our rules for which values count, were refined after results on those cases had been seen, though nothing was fitted to them."}, "values": {"host_band_gap_eV": 1.15, "stable_charges": [1, -1], "further_charges_may_be_stable": true, "transition_levels": [{"charges": "+1/-1", "above_valence_band_eV": 0.19, "below_conduction_band_eV": 0.95}]}}, "DD-RSH-CAM": {"method": {"name": "DD-RSH-CAM supercell at one k-point, with the atoms relaxed from where r²SCAN+rVV10 left them after a search in PBEsol, and corrected for its size, with r²SCAN+rVV10's changes of energy in a larger supercell of 96 atoms at four k-points", "program": "Our DFT code, after the semilocal runs in VASP 6.6.1, with our own scripts for the search, the relaxations and the size correction", "known_error": "As it's run here, against 9 measured levels of interstitials (all in Si or Ge), this method was 0.23 eV off on average, or 20% of the gap (54% at worst), and mostly too high, where guessing mid-gap is 26% off. Any that it didn't find in the gap (2) count as at its edge. That missed our pass mark, since it lacked over a fifth of the levels. It gave no value for 1 more. The tests of the method as it's run here weren't blind: the calculation, and our rules for which values count, were refined after results on those cases had been seen, though nothing was fitted to them."}, "values": {"host_band_gap_eV": 1.18, "stable_charges": [1, -1], "further_charges_may_be_stable": true, "transition_levels": [{"charges": "+1/-1", "above_valence_band_eV": 0.22, "below_conduction_band_eV": 0.95}]}}}, "agreement": "The functionals r²SCAN+rVV10, HSE06 and DD-RSH-CAM agree that this defect can turn negative (an acceptor level), but not on whether it can also turn positive (a donor level): in r²SCAN+rVV10 it is stable at a charge of 0 and −1; in HSE06 and DD-RSH-CAM at +1 and −1. A level counts here however deep it is, and needn't dope the crystal. Further charges may be stable in HSE06 and DD-RSH-CAM. The one level that can be compared is (+1/−1): HSE06 and DD-RSH-CAM put it 17% and 19% of the way up their gaps, and differ by 2% of the gap. These results aren't independent: the hybrids start from r²SCAN+rVV10's structures and spins, or from each other's, and try no other charge, and r²SCAN+rVV10 takes HSE06's band edges.", "formation_energy_from_the_elements_in_mid_gap": {"about": "The guest comes from its element at 0 K, and any atom that it replaces returns to its own, so no compound limits their chemical potentials. The Fermi level is in the middle of HSE06's gap, and each method has its own lowest charge there. The elements have r²SCAN's structures and magnetic orders in each method, but for weak moments and moves worth under 0.05 eV, and any change that r²SCAN found in a larger supercell is added in each. Unless it's noted otherwise, the r²SCAN and rev-vdW-DF2 values are VASP's, shifted by our DFT code's difference from it on single points in r²SCAN. The HSE06 value comes from the same code and supercells as its levels, with no dispersion forces. The rev-vdW-DF2 value comes from single points in VASP on r²SCAN's structures and spins, at each charge within 0.5 eV of the lowest in r²SCAN. HSE06's and rev-vdW-DF2's formation energies haven't been checked against measurements.", "r²SCAN+rVV10": {"program": "VASP, shifted towards our DFT code", "charge": -1, "energy_eV": -2.79}, "HSE06": {"program": "our DFT code", "charge": -1, "energy_eV": -2.31, "by_charge_with_fermi_level_at_valence_band_top_eV": {"+1": -2.12, "−1": -1.74}}, "rev-vdW-DF2": {"program": "VASP, shifted towards our DFT code", "charge": -1, "energy_eV": -2.57}, "agreement": {"on_the_sign": "they agree", "spread_eV": 0.48, "spread_as_percent_of_the_mean_size": 19}}, "explaining_quantities": {"about": "These are for the first supercell, and the charges that came out stable, except those whose energy is only an estimate. Each functional relaxes from the last one's structure, and stops once it's predicted to gain under 8 meV more (16 in r²SCAN, after its first step), so distances may be a few hundredths of an Å off its own minimum, or still the last one's. One k-point can split bonds that should be equal, by as much as 6% for a soft centre in a narrow gap, and so a splitting of that size doesn't show a real distortion. A guest's move off its site may be false too. Orbitals are Kohn–Sham ones at the supercell's one k-point, which misses the band edges, and count from that functional's own valence-band top with no correction for the cell's charge, so they aren't transition levels. The nearest atoms needn't all be bonded.", "host_band_edges_on_r²SCAN+rVV10's_structure_with_the_mean_potentials_aligned": {"r²SCAN+rVV10": {"valence_band_top_eV": 0.0, "conduction_band_bottom_eV": 0.81}, "HSE06": {"valence_band_top_eV": -0.21, "conduction_band_bottom_eV": 0.93}}, "host_static_permittivity_in_r²SCAN_principal_values": [13.2, 13.2, 13.2], "r²SCAN+rVV10": {"moments_and_shares": "within VASP's atomic spheres", "by_charge": {"-1": {"no_atom_moved_in_this_functional": true, "nearest_atoms_Å": {"In": [2.37, 2.39, 2.39, 2.4]}, "largest_move_of_a_host_atom_Å": 0.16, "the_cell's_moment_μB": 0, "highest_filled_orbital": {"eV": -0.51, "percent_on_the_guest": 1}, "lowest_empty_orbital": {"eV": 2.2, "percent_on_the_guest": 0}}}}, "HSE06": {"moments_and_shares": "Hirshfeld's and Voronoi's, in our DFT code", "by_charge": {"+1": {"nearest_atoms_Å": {"P": [1.7], "In": [2.24, 3.18], "As": [3.2]}, "largest_move_of_a_host_atom_Å": 0.75, "the_cell's_moment_μB": 0, "highest_filled_orbital": {"eV": -0.71, "percent_on_the_guest": 0}, "lowest_empty_orbital": {"eV": 2.15, "percent_on_the_guest": 11}}, "-1": {"nearest_atoms_Å": {"In": [2.38, 2.4, 2.4, 2.41]}, "largest_move_of_a_host_atom_Å": 0.14, "the_cell's_moment_μB": 0, "highest_filled_orbital": {"eV": -0.54, "percent_on_the_guest": 1}, "lowest_empty_orbital": {"eV": 2.61, "percent_on_the_guest": 0}}}}, "DD-RSH-CAM": {"moments_and_shares": "Hirshfeld's and Voronoi's, in our DFT code", "by_charge": {"+1": {"nearest_atoms_Å": {"P": [1.65], "In": [2.22, 3.19, 3.23]}, "largest_move_of_a_host_atom_Å": 0.72, "the_cell's_moment_μB": 0, "highest_filled_orbital": {"eV": -0.7, "percent_on_the_guest": 0}, "lowest_empty_orbital": {"eV": 2.26, "percent_on_the_guest": 10}}, "-1": {"nearest_atoms_Å": {"In": [2.37, 2.39, 2.39, 2.4]}, "largest_move_of_a_host_atom_Å": 0.15, "the_cell's_moment_μB": 0, "highest_filled_orbital": {"eV": -0.53, "percent_on_the_guest": 1}, "lowest_empty_orbital": {"eV": 2.66, "percent_on_the_guest": 0}}}}}, "structure": {"host": {"relaxed_in": "r²SCAN+rVV10", "relaxed_by": "our DFT code", "cell": {"a": 5.934}, "sites": [["In", "4e", 0.2539, 0.2539, 0.2539], ["As", "1a", 0, 0, 0], ["P", "3c", 0, 0.5, 0.5]], "starting_structure": "an ordered model of a disordered alloy, made by putting other elements into a structure from the Materials Project or the Crystallography Open Database and relaxing it with the learned potential PET-OMat"}, "defect_in_r²SCAN+rVV10": {"supercell_vectors_Å": [[-5.934, -5.934, 5.934], [-5.934, 5.934, 5.934], [-5.934, 0.0, -11.868]], "the_16_nearest_atoms_from_the_guest_by_charge_Å": {"-1": [["In", 1.39, 1.36, -1.37], ["In", -1.38, 1.36, 1.39], ["In", -1.38, -1.4, -1.36], ["In", 1.37, -1.4, 1.38], ["P", 0.0, 3.02, 0.01], ["P", 0.02, -0.04, -3.03], ["P", 3.05, -0.03, 0.02], ["P", -3.05, -0.03, 0.01], ["P", -0.01, -0.03, 3.06], ["P", -0.01, -3.08, 0.02], ["In", -1.45, 1.43, -4.48], ["In", -1.46, 4.49, -1.46], ["In", 1.46, 4.49, 1.48], ["In", 4.48, -1.52, -1.46], ["In", 1.46, 1.43, 4.51], ["In", -4.51, 1.43, -1.47]]}}}, "notes": {"on all the methods": ["Charges from +1 to −3 were calculated, in a supercell of 48 atoms whose images lie 10.3 Å apart. There, at one mean-value k-point, away from Γ, VASP relaxed 51 defect structures with PBEsol, and then, with r²SCAN+rVV10, the best at each charge that the defect held. A relaxation stops, often at its first step in the second functional, once it is predicted to gain under 4 meV more in the first or 8 meV in the second (16 after its first step), and that gain is counted. One that runs out of steps may have up to 50 meV left. The size correction (after Kumagai and Oba) uses a static permittivity of 13.2. Of the structures in PBEsol, 24 began from random places, at charges of +1 and −1, and one of these came to no usable end. Where PBEsol left other forms near the best there, the lowest few were relaxed in r²SCAN+rVV10 too. Last, three in PBEsol began from the best structure of a nearby charge. That stage, with its finds carried to nearby charges, lowered the first supercell's own state by 0.08 eV at +1.", "At a charge of −3 at least one starting structure didn't settle, or moved atoms too far out for this cell, and is left out.", "Only its likeliest places and some random ones were calculated, so a lower one may have been missed.", "A guest that takes a host atom's site, and leaves that atom between the others, can count as this defect too, but the search often misses such forms. The values aren't compared with those of the two as separate defects, which may cost less.", "Only the nearest neighbours are listed, so longer bonds may be left out.", "Every value leaves out spin–orbit coupling, which in r²SCAN+rVV10 narrows the host's gap by 0.05 eV (6%).", "The host was relaxed with its symmetry kept. On a coarser k-mesh that both codes took, VASP's gap with the supercell's PAW files differs from our DFT code's in HSE06 by −0.004 eV (−0.3%), and in DD-RSH-CAM by −0.033 eV (−2.8%).", "DD-RSH-CAM's share of exact exchange comes from the electronic permittivity in r²SCAN, and wasn't made self-consistent. Fitted to the screening in the random-phase approximation on r²SCAN's bands, its inverse range is 1.20 Å⁻¹.", "The search can still miss a lower structure. In 91 settled defects of a random sample, twelve further random starting structures at each charge that they held lowered the least energy at some Fermi level by over 0.1 eV in 11, in r²SCAN's first supercell. The median of those falls was 0.4 eV (17% of the gap), and the largest 1.9 eV. Counting unstable charges too, 27 of 424 states fell by over 0.1 eV. This record's values include no such further random structures.", "At a charge of +1, the stage with random starts replaced the search's earlier state, for a gain of under 0.5 eV. That earlier state didn't go on to any larger supercell or hybrid, where it could be the lower. ", "To scale any error here, 0.1 eV is 8.7% of this crystal's gap in HSE06. The tests and other runs of ours that the methods' notes cite mostly used earlier builds of the programs."], "on r²SCAN+rVV10": ["Aligned by the mean electrostatic potential, HSE06's valence-band top lies 0.21 eV below r²SCAN+rVV10's, and its conduction-band bottom 0.12 eV above r²SCAN+rVV10's, whose gap is 0.81 eV with the supercell's settings. Unless it is said below, a deep level stays put while those edges move, so its depth changes by that edge's shift.", "With r²SCAN+rVV10, VASP also relaxed the states that are stable or nearly so in a larger supercell, of 96 atoms whose images lie 14.5 Å apart, and corrected them likewise. That changed their energies by −0.04 eV at +1 and 0.00 eV at −1. In that cell they and the perfect crystal were last relaxed with four k-points in place of one, which by itself changed their energies by up to 0.08 eV. The results include those changes, while the structures are the first cell's. Any other charge takes the change of the nearest one that was repeated. Counting from the valence-band top, the first cell alone gave (0/−1) shallow, about 0.038 eV from the valence-band top by a hydrogen-like model.", "The level (0/−1) is shallow: no deeper state of its hole was found by a search that began in PBEsol, and a hydrogen-like model with a calculated band mass of 0.48 free-electron masses binds it by roughly 0.038 eV. No positive state was found to be stable in the gap (though +1 misses by only 0.02 eV).", "At a charge of −1, it has 4 In at 2.39 Å.", "At a charge of +1 it or the atoms near it can rearrange, but the best such structure that was found misses being stable by 0.02 eV where it comes nearest: it has 1 P at 1.71 Å, and one In atom has moved 0.8 Å away from it.", "These energies put the crystal 4 meV per atom above its competing phases of other formulas, which is within the functional's error, so it is taken as level with them, which narrows the chemical potentials' range or fixes them. From its element at 0 K, whatever else that would form, it costs 3.55 eV less.", "F₂ is taken as no richer than at 1000 K and 1 bar, and all else is at 0 K.", "The chemical potentials rest on energies at 0 K in r²SCAN+rVV10, by our DFT code, of the elements, the host and any competing phases, each relaxed within its symmetry and searched for lower magnetic states in small cells. Those phases were picked from lists of known and predicted crystals by earlier calculations and learned potentials' estimates, so one may have been missed. Unmeasured cells that seem to be only the host with a little of the guest weren't counted."], "on HSE06": ["Our DFT code then relaxed the perfect cell and four of the defect's structures in HSE06, on the same lattice but without dispersion forces. The perfect cell's atoms hardly moved. The valence-band top and the gap of 1.15 eV are HSE06's by our DFT code for the crystal's own cell, whose atoms were relaxed likewise, but on a k-mesh and with its symmetry kept. That hardly changed the gap.", "At each structure's end our DFT code searched for a lower electronic state, with the net spin free. The atoms were held in that search, so it can miss a state that is lower only once they have moved. For the states that count it found none more than 0.03 eV lower.", "With r²SCAN+rVV10, VASP also relaxed the states that are stable or nearly so in a larger supercell, of 96 atoms whose images lie 14.5 Å apart, and corrected them likewise. That changed their energies by −0.04 eV at +1 and 0.00 eV at −1. In that cell they and the perfect crystal were last relaxed with four k-points in place of one, which by itself changed their energies by up to 0.08 eV. HSE06 wasn't run in that cell, and its energies at those charges are given the same changes. Any other charge takes the change of the nearest one that was repeated.", "As the Fermi level rises through the gap, the defect's charge goes from +1 to −1. (+1/−1) lies 0.19 eV above the valence-band top and 0.95 eV below the conduction-band bottom. It takes more than one electron at once (negative U), and there the charge 0 lies 0.15 eV higher by a hydrogen-like estimate.", "Counting from the valence-band top, the study from r²SCAN+rVV10's energies, in the same gap, has (0/−1) shallow, about 0.038 eV from the valence-band top by a hydrogen-like model.", "At a charge of −1, it has 4 In at 2.40 Å. At a charge of +1, it has 1 P at 1.70 Å, and one In atom has moved 0.7 Å away from it.", "The defect's own relaxation in HSE06 gained 0.02 eV at +1, 0.01 eV at 0 and 0.01 eV at −1.", "A charge of 0 came out stable in r²SCAN, and here its energy is only an estimate, so the level that skips it may be false."], "on DD-RSH-CAM": ["Our DFT code then relaxed the perfect cell and four of the defect's structures in DD-RSH-CAM, on the same lattice but without dispersion forces. The perfect cell's atoms hardly moved. The valence-band top and the gap of 1.18 eV are DD-RSH-CAM's by our DFT code for the crystal's own cell, whose atoms were relaxed likewise, but on a k-mesh and with its symmetry kept. That hardly changed the gap. DD-RSH-CAM's share of exact exchange falls from 100% at short range to 10% at long range, which is the inverse of the crystal's electronic permittivity, and is half way between at 0.4 Å.", "At each structure's end our DFT code searched for a lower electronic state, with the net spin free. The atoms were held in that search, so it can miss a state that is lower only once they have moved. For the states that count it found none more than 0.03 eV lower.", "With r²SCAN+rVV10, VASP also relaxed the states that are stable or nearly so in a larger supercell, of 96 atoms whose images lie 14.5 Å apart, and corrected them likewise. That changed their energies by −0.04 eV at +1 and 0.00 eV at −1. In that cell they and the perfect crystal were last relaxed with four k-points in place of one, which by itself changed their energies by up to 0.08 eV. DD-RSH-CAM wasn't run in that cell, and its energies at those charges are given the same changes. Any other charge takes the change of the nearest one that was repeated.", "As the Fermi level rises through the gap, the defect's charge goes from +1 to −1. (+1/−1) lies 0.22 eV above the valence-band top and 0.95 eV below the conduction-band bottom. It takes more than one electron at once (negative U), and there the charge 0 lies 0.18 eV higher by a hydrogen-like estimate.", "Counting from the valence-band top, the study from r²SCAN+rVV10's energies, in HSE06's gap of 1.1 eV, has (0/−1) shallow, about 0.038 eV from the valence-band top by a hydrogen-like model.", "At a charge of −1, it has 4 In at 2.39 Å. At a charge of +1, it has 1 P at 1.65 Å, and one In atom has moved 0.7 Å away from it.", "The defect's own relaxation in DD-RSH-CAM gained 0.06 eV at +1, 0.02 eV at 0 and 0.00 eV at −1.", "A charge of 0 came out stable in r²SCAN, and here its energy is only an estimate, so the level that skips it may be false."]}, "run_times": ["HSE06 single point, with a search for lower states, in our DFT code (48 atoms): 827 s on 8 vCPUs (Intel Xeon).", "HSE06 relaxation, with a search for lower states, in our DFT code, 5 runs (48 to 49 atoms): 422 to 1,291 s each on 8 vCPUs (AMD EPYC, Intel Xeon).", "HSE06 band edges of the host in our DFT code, 2 runs (8 atoms): 12 to 28 s each on 16 vCPUs (AMD EPYC, Intel Xeon).", "HSE06 relaxation of the host's own cell in our DFT code (8 atoms): 31 s on 8 vCPUs (Intel Xeon).", "DD-RSH-CAM single point, with a search for lower states, in our DFT code (48 atoms): 925 s on 8 vCPUs (Intel Xeon).", "DD-RSH-CAM relaxation, with a search for lower states, in our DFT code, 5 runs (48 to 49 atoms): 460 to 3,915 s each on 8 vCPUs (Intel Xeon).", "DD-RSH-CAM band edges of the host in our DFT code, 2 runs (8 atoms): 24 to 41 s each on 16 vCPUs (Intel Xeon).", "DD-RSH-CAM relaxation of the host's own cell in our DFT code (8 atoms): 18 s on 8 vCPUs (AMD EPYC).", "HSE06 single point of a reference in our DFT code (2 atoms): 5 s on 8 vCPUs (AMD EPYC).", "r²SCAN+rVV10 single point, with a search for lower states, in our DFT code, 2 runs (48 to 49 atoms): 158 to 184 s each on 8 vCPUs (Intel Xeon).", "r²SCAN+rVV10 single point of a reference in our DFT code (2 atoms): 4 s on 8 vCPUs (AMD EPYC)."]}